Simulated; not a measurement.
{"formula": "Nb4Co5Sb5", "space_group": "I-4", "property": "spin–orbit splittings at the band edges", "method": {"name": "r²SCAN with spin–orbit coupling", "program": "dft", "known_error": "In our tests on 11 semiconductors with no atom heavier than tellurium, r²SCAN's split-off energies were typically 5% under the measured ones (in Carrier and Wei, arXiv:cond-mat/0403409), while its gaps are usually too narrow, and its spin splittings have had only one test against measurement (Sakano et al., arXiv:1205.3005)."}, "notes": ["The bands, and so the gap, were made self-consistent with spin–orbit coupling, with no atom moved.", "Coordinates of k are in the reciprocal axes of the conventional cell."], "caution": "The crystal's structure or ground state is in some doubt; see the notes after the results.", "values": {"r²SCAN_gap_without_the_coupling_eV": 1.18, "r²SCAN_gap_with_the_coupling_eV": 1.17, "valence_top_at": "near k = (0.54, 0.06, 0.48)", "conduction_bottom_at": "near k = (0.58, 0.42, 0)", "valence_spin_splitting_meV": 4, "valence_spin_splitting_coefficient_α_eV_Å": 0.11, "conduction_spin_splitting_meV": 19, "conduction_spin_splitting_coefficient_α_eV_Å": 0.19}, "structure": {"cell": {"a": 9.275, "c": 5.918}, "sites": [["Nb", "8g", 0.0964, 0.199, 0.2553], ["Co", "2a", 0, 0, 0], ["Co", "8g", 0.1075, 0.7132, 0.4776], ["Sb", "2c", 0, 0.5, 0.25], ["Sb", "8g", 0.0913, 0.218, 0.7562]], "relaxed_in": "r²SCAN", "starting_structure": "a calculated one from the Open Quantum Materials Database"}, "ground_state": {"method": "r²SCAN", "program": "dft", "energy_above_hull_meV_per_atom": 0, "magnetic_order": "none"}, "notes_on_the_results": {"notes": ["Without the coupling, neither edge is a threefold level that lies clear of the other bands, so no split-off energy is given.", "Spins at the valence edge: the band's two branches lie 3.9 meV apart. The edge lies 0.055 Å⁻¹ from the zone-boundary point k = (0.5, 0, 0.5), where time reversal makes them meet, and 1.4 meV higher than the band there. Near that point they part by 2αk, with a linear coefficient α of 0.11 eV Å roughly along [0 0 1], under 0.05 along [2 −1 1], and next to nothing at right angles to both. The edge was found in a direction in which α is under 0.05 eV Å. The spins keep mostly to one axis, roughly along [1 0 1]. Their component along it makes up 91% of their squared length, with each direction of k weighted by its splitting squared. The points that are equivalent to it, or nearly, have other axes, and over them all the share is 38%. Rashba's pattern makes up 66% of the spins' squared length, with the same weights.", "Spins at the conduction edge: the band's two branches lie 19 meV apart. The edge lies 0.080 Å⁻¹ from the zone-boundary point k = (0.5, 0.5, 0), where time reversal makes them meet, and 5.8 meV lower than the band there. Near that point they part by 2αk, with a linear coefficient α of 0.19 eV Å roughly along [1 0 0], 0.10 along [0 0 1], and next to nothing at right angles to both. The spins mix Rashba's pattern with Dresselhaus's. Their component along any one axis makes up at most 79% of their squared length, with each direction of k weighted by its splitting squared. The points that are equivalent to it, or nearly, have other axes, and over them all the share is 40%. Rashba's pattern makes up 23% of the spins' squared length, with the same weights.", "The remaining notes are on the crystal's structure and ground state.", "Without spin–orbit coupling, a narrow gap in r²SCAN of a compound of Sb, Te, Hg or Tl can be too wide as well as too narrow."]}, "run_times": {"this_property": ["r²SCAN+SOC single point with band energies (14 atoms, 32 k-points, with a search for the band edges over many further k-points): 2.1 min on 16 vCPUs (Intel Xeon)."]}}